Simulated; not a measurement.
{"material": "GaN with Li on 4.17% of the cation sites and Ta on 4.17% of the cation sites, stress-free", "wanted": "its permittivity, stiffness and piezoelectric constants", "series": ["GaN with 2 Li on cation sites and 2 X on cation sites, in a cell of 48 formula units, stress-free: the element X changes", "GaN with n Li on cation sites and n Ta on cation sites, in a cell of 48 formula units, stress-free: the number n changes"], "method": "Plane-wave PAW DFT in our DFT code, at 0 K, in a neutral periodic cell of 48 formula units, Ga44Li2Ta2N48, with a smooth cutoff centred at 570 eV (510 in HSE06). Structures were searched with the learned potential PET-MAD, and relaxed on the forces of r²SCAN+rVV10. The cations are in one fixed quasi-random arrangement. The cell's a and c are relaxed, and it keeps its hexagonal shape. Values in r²SCAN, PBEsol, LDA and HSE06 are each relaxed again in that functional, on its own lattice. Gaps are between the last filled and the first empty level on four k-points that include Γ, after a search for lower electronic states. Optical permittivities and Born charges are by perturbation theory, on k-points that our DFT code refines. The ions' harmonic response, the stiffness and the Berry phases are by finite differences on a shifted 2×2×2 k-mesh, and in HSE06 on those four points.", "definitions": "Permittivities are relative and at fixed strain, stiffnesses are at fixed field, and piezoelectric constants are the proper ones. All are those of one domain, with no part from moving walls, hopping defects or a change of phase. Axis 3 is c, from a cation to the anion that it bonds along c, and the tensors are averaged about it. d33f = e33/C33 and e31f = e31 − e33·C13/C33 are a clamped film's, kt² = e33²/(e33² + ε₀·ε33·C33), and the sound speed is the longitudinal one at open circuit. The effective polar frequency is that at which one vibration with all the Born charges' strength would give the ions' part of the permittivity. The shifts are means along axis 3, for a field or a strain along it, and linearity is tested only there. Coordinations are Hoppe's effective ones.", "known_errors": ["Mean errors of r²SCAN+rVV10 against measurements at room temperature, with marks that were set beforehand: undoped wurtzites' stiffness, 5% on 15 values (mark 10%); undoped wurtzites' piezoelectric constants, 17% on 6 values (mark 20%); undoped wurtzites' static permittivity, 8% on 5 values (mark 15%); d33 in wurtzite alloys other than AlScN, 57% on 4 values (mark 30%), which misses; their gain in d33, 37% on 6 changes with doping (mark 50%); wurtzites' optical permittivity, 12% on 11 values (mark 10%) and 37% on 5 changes with doping (mark 50%), which misses.", "For GaN alone, the sizes were off by these amounts: static permittivity +0 to +1% (2 values); stiffness −2 to +5% (5 values); optical permittivity +1% (1 value).", "Most alloys' measured values are films' or resonators', and laboratories differ by up to about half, so that error may not all be the method's. Strained films, GaN's piezoelectric constants and hosts other than AlN, GaN and ZnO weren't checked against measurements.", "Against denser k-meshes, in three alloys, the semilocal permittivities, stiffnesses and e33 moved by 0.2% at most, and the shears' e by under 2%.", "In 8 polar cells VASP, along our DFT code's patterns of shifts, differed on average by 12.6% in the ions' part of ε33, 1.2% in e33 and 0.3% in C33.", "In 12 nitride alloys, the standard deviation between two or three quasi-random arrangements was 0 to 8% in e33, 1 to 12% in d33f and 0 to 5% in ε33."], "phases": {"wurtzite": {"static_permittivity_33": {"r²SCAN+rVV10": 11.36, "r²SCAN": 11.46, "PBEsol": 12.1, "LDA": 11.62, "HSE06": 11.13}, "static_permittivity_11": {"r²SCAN+rVV10": 10.0, "r²SCAN": 10.07, "PBEsol": 10.62, "LDA": 10.24, "HSE06": 9.73}, "optical_permittivity_33": {"r²SCAN+rVV10": 5.71, "r²SCAN": 5.69, "PBEsol": 6.23, "LDA": 6.05, "HSE06": 5.35}, "optical_permittivity_11": {"r²SCAN+rVV10": 5.5, "r²SCAN": 5.49, "PBEsol": 5.99, "LDA": 5.82, "HSE06": 5.17}, "e33_C_per_m2": {"r²SCAN+rVV10": 0.87, "r²SCAN": 0.8, "PBEsol": 0.84, "LDA": 0.91, "HSE06": 0.84}, "e31_C_per_m2": {"r²SCAN+rVV10": -0.42, "r²SCAN": -0.38, "PBEsol": -0.41, "LDA": -0.45, "HSE06": -0.39}, "e15_C_per_m2": {"r²SCAN+rVV10": -0.28, "r²SCAN": -0.25, "PBEsol": -0.27, "LDA": -0.3, "HSE06": -0.26}, "d33_pm_per_V": {"r²SCAN+rVV10": 3.3, "r²SCAN": 3.0, "PBEsol": 3.4, "LDA": 3.4, "HSE06": 3.2}, "d31_pm_per_V": {"r²SCAN+rVV10": -1.6, "r²SCAN": -1.4, "PBEsol": -1.6, "LDA": -1.7, "HSE06": -1.5}, "d15_pm_per_V": {"r²SCAN+rVV10": -3.2, "r²SCAN": -2.8, "PBEsol": -3.2, "LDA": -3.4, "HSE06": -2.8}, "d33f_pm_per_V": {"r²SCAN+rVV10": 2.42, "r²SCAN": 2.24, "PBEsol": 2.47, "LDA": 2.5, "HSE06": 2.36}, "e31f_C_per_m2": {"r²SCAN+rVV10": -0.66, "r²SCAN": -0.59, "PBEsol": -0.64, "LDA": -0.7, "HSE06": -0.61}, "thickness_coupling_kt2_percent": {"r²SCAN+rVV10": 2.1, "r²SCAN": 1.7, "PBEsol": 1.9, "LDA": 2.2, "HSE06": 2.0}, "C33_GPa": {"r²SCAN+rVV10": 359, "r²SCAN": 355, "PBEsol": 339, "LDA": 362, "HSE06": 356}, "C11_GPa": {"r²SCAN+rVV10": 336, "r²SCAN": 333, "PBEsol": 316, "LDA": 336, "HSE06": 338}, "C12_GPa": {"r²SCAN+rVV10": 131, "r²SCAN": 126, "PBEsol": 123, "LDA": 133, "HSE06": 128}, "C13_GPa": {"r²SCAN+rVV10": 98, "r²SCAN": 94, "PBEsol": 93, "LDA": 101, "HSE06": 96}, "C44_GPa": {"r²SCAN+rVV10": 89, "r²SCAN": 90, "PBEsol": 84, "LDA": 88, "HSE06": 92}, "sound_speed_along_c_km_per_s": {"r²SCAN+rVV10": 7.67, "r²SCAN": 7.64, "PBEsol": 7.46, "LDA": 7.62, "HSE06": 7.66}, "gap_eV": {"r²SCAN+rVV10": 2.14, "r²SCAN": 2.13, "PBEsol": 1.68, "LDA": 1.89, "HSE06": 3.0}, "lattice_constants_A": {"r²SCAN+rVV10": [3.193, 5.178], "r²SCAN": [3.2, 5.19], "PBEsol": [3.198, 5.189], "LDA": [3.168, 5.143], "HSE06": [3.201, 5.183]}, "what_explains_them_in_r²SCAN+rVV10": {"c_over_a": 1.622, "mean_u": 0.3777, "least_and_most_buckling_of_a_column_A": [0.58, 0.66], "volume_per_cation_site_A3": 22.85, "density_g_per_cm3": 6.23, "by_element": {"Ga": {"coordination": 3.9, "bond_A": 1.943, "bader_charge_e": 1.66, "born_charge_11_33_e": [2.67, 2.8], "shift_against_N_pm_per_MV_per_cm": 0.26, "shift_against_N_pm_per_percent_of_strain": 0.86}, "Li": {"coordination": 3.9, "bond_A": 2.037, "bader_charge_e": 0.87, "born_charge_11_33_e": [0.95, 1.02], "shift_against_N_pm_per_MV_per_cm": 0.21, "shift_against_N_pm_per_percent_of_strain": 0.84}, "Ta": {"coordination": 4.0, "bond_A": 1.944, "bader_charge_e": 2.52, "born_charge_11_33_e": [3.6, 4.24], "shift_against_N_pm_per_MV_per_cm": 0.19, "shift_against_N_pm_per_percent_of_strain": 1.45}, "N": {"coordination": 4.0, "bond_A": 1.948, "bader_charge_e": -1.67, "born_charge_11_33_e": [-2.63, -2.79]}}, "effective_polar_frequency_11_33_per_cm": [539, 509], "ions'_part_of_the_permittivity_33": {"linear": 5.65, "between fields of ±1 MV/cm": 5.65}, "with_the_ions_clamped": {"e33_C_per_m2": -0.88, "C33_GPa": 446}, "ions'_part_of_e33_C_per_m2": {"linear": 1.75, "between strains of ±0.5%": 1.75}}}}, "changes": {"from": "GaN, stress-free", "the wurtzite phase's static permittivity along c": {"r²SCAN+rVV10": 0.82, "r²SCAN": 0.83, "PBEsol": 0.91, "LDA": 0.92, "HSE06": 0.85, "methods_agree_on_the_sign": "yes"}, "the wurtzite phase's e33, in C/m²": {"r²SCAN+rVV10": 0.08, "r²SCAN": 0.07, "PBEsol": 0.09, "LDA": 0.1, "HSE06": 0.07, "methods_agree_on_the_sign": "yes"}, "the wurtzite phase's d33 with its plane clamped, in pm/V": {"r²SCAN+rVV10": 0.46, "r²SCAN": 0.42, "PBEsol": 0.51, "LDA": 0.52, "HSE06": 0.44, "methods_agree_on_the_sign": "yes"}, "the wurtzite phase's thickness coupling kt², in %": {"r²SCAN+rVV10": 0.5, "r²SCAN": 0.3, "PBEsol": 0.4, "LDA": 0.5, "HSE06": 0.4, "methods_agree_on_the_sign": "yes"}, "the wurtzite phase's C33, in GPa": {"r²SCAN+rVV10": -45, "r²SCAN": -44, "PBEsol": -43, "LDA": -47, "HSE06": -45, "methods_agree_on_the_sign": "yes"}}, "r²SCAN+rVV10_structure_of_the_wurtzite_phase": {"cell_A": [[9.578, 0.0, 0.0], [0.0, 11.06, 0.0], [0.0, 0.0, 10.356]], "fractional_positions": {"Ga": "0.0009 0.0008 0.9996; 0.1678 0.2489 0.9982; 0.0009 0.1664 0.2502; 0.1644 0.4136 0.2458; 0.0043 0.9994 0.5006; 0.1690 0.2409 0.5020; 0.0001 0.1666 0.7498; 0.1650 0.4138 0.7516; 0.9996 0.4996 0.9989; 0.1657 0.7515 0.9987; 0.0056 0.6653 0.2532; 0.1673 0.9188 0.2544; 0.9944 0.5000 0.5049; 0.1621 0.7579 0.5032; 0.0002 0.6660 0.7498; 0.1695 0.9200 0.7492; 0.3328 0.0010 0.9977; 0.4996 0.2512 0.9963; 0.3330 0.1663 0.2527; 0.4980 0.4101 0.2457; 0.4983 0.2393 0.5059; 0.3373 0.1639 0.7474; 0.3359 0.4981 0.9983; 0.4985 0.7518 0.9927; 0.3278 0.6673 0.2468; 0.4978 0.9248 0.2551; 0.4983 0.7605 0.5046; 0.3324 0.6697 0.7507; 0.4969 0.9213 0.7480; 0.6665 0.0009 0.9992; 0.8328 0.2486 0.9987; 0.6667 0.1663 0.2505; 0.8381 0.4118 0.2515; 0.6647 0.9996 0.5015; 0.8333 0.2469 0.5021; 0.6631 0.1681 0.7487; 0.8303 0.4160 0.7500; 0.6638 0.4964 0.9898; 0.8354 0.7520 0.9937; 0.8350 0.9241 0.2534; 0.6715 0.4951 0.5087; 0.8379 0.7546 0.5035; 0.6674 0.6649 0.7489; 0.8339 0.9192 0.7497", "Li": "0.3327 0.0014 0.5008; 0.5037 0.4130 0.7517", "Ta": "0.3327 0.4990 0.4978; 0.6670 0.6673 0.2479", "N": "0.0003 0.0007 0.1877; 0.1656 0.2497 0.1869; 0.9996 0.1666 0.4382; 0.1628 0.4177 0.4382; 0.0000 0.0007 0.6892; 0.1666 0.2499 0.6892; 0.0001 0.1670 0.9385; 0.1668 0.4175 0.9394; 0.9994 0.5005 0.1889; 0.1658 0.7505 0.1878; 0.9989 0.6646 0.4403; 0.1601 0.9138 0.4361; 0.0001 0.4990 0.6911; 0.1652 0.7507 0.6903; 0.9999 0.6662 0.9393; 0.1652 0.9161 0.9402; 0.3325 0.0000 0.1869; 0.5012 0.2473 0.1874; 0.3331 0.1762 0.4340; 0.5042 0.4180 0.4375; 0.3322 0.9990 0.6961; 0.5001 0.2445 0.6874; 0.3331 0.1673 0.9393; 0.4988 0.4168 0.9479; 0.3322 0.5001 0.1931; 0.4984 0.7491 0.1880; 0.3333 0.6682 0.4385; 0.5080 0.9145 0.4357; 0.3227 0.5058 0.6795; 0.5006 0.7498 0.6901; 0.3324 0.6663 0.9392; 0.5011 0.9167 0.9399; 0.6674 0.9997 0.1877; 0.8336 0.2492 0.1880; 0.6684 0.1660 0.4376; 0.8339 0.4144 0.4382; 0.6681 0.9990 0.6896; 0.8337 0.2497 0.6894; 0.6671 0.1663 0.9385; 0.8339 0.4161 0.9399; 0.6687 0.5001 0.1910; 0.8351 0.7508 0.1893; 0.6676 0.6655 0.4351; 0.8340 0.9177 0.4397; 0.6739 0.5043 0.6887; 0.8343 0.7517 0.6899; 0.6674 0.6671 0.9418; 0.8339 0.9174 0.9393"}}, "run_times": ["one phase's search with PET-MAD, and its r²SCAN+rVV10 relaxations in our DFT code, 2 runs (96 atoms): 95 to 157 s each on 8 vCPUs (AMD EPYC, Intel Xeon).", "r²SCAN+rVV10 relaxations and responses to fields and strains, for 1 phase, in our DFT code (96 atoms): 5,385 s on 16 vCPUs (Intel Xeon 6975P-C).", "the phases relaxed again in r²SCAN, in our DFT code, with steps from PET-MAD (96 atoms): 139 s on 8 vCPUs (Intel Xeon).", "r²SCAN relaxations and responses to fields and strains, for 1 phase, in our DFT code (96 atoms): 2,335 s on 16 vCPUs (AMD EPYC).", "the phases relaxed again in PBEsol, in our DFT code, with steps from PET-MAD (96 atoms): 44 s on 8 vCPUs (Intel Xeon).", "PBEsol relaxations and responses to fields and strains, for 1 phase, in our DFT code (96 atoms): 1,623 s on 16 vCPUs (AMD EPYC).", "the phases relaxed again in LDA, in our DFT code, with steps from PET-MAD (96 atoms): 51 s on 8 vCPUs (Intel Xeon).", "LDA relaxations and responses to fields and strains, for 1 phase, in our DFT code (96 atoms): 10,675 s on 16 vCPUs (Intel Xeon).", "HSE06 relaxations and responses to fields and strains, for 1 phase, in our DFT code (96 atoms): 227 s on one H100."]}